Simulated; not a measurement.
{"formula": "La2O3", "space_group": "P-3m1", "property": "point defect", "of": {"defect": "O vacancy", "site": ["O", "2d", "1/3", "2/3", 0.6461]}, "method": {"name": "DD-RSH-CAM supercell at one k-point, with the atoms relaxed from where r²SCAN left them after a search in PBEsol, and corrected for its size, with r²SCAN's changes of energy in a larger supercell of 120 atoms", "program": "VASP 6.6.1, with our DFT code for the band gap and the permittivities, and pydefect 0.10.1 for the correction", "known_error": "Seven anion vacancies' levels were 0.2 eV from measured ones on average; those tests had no larger supercell and no relaxation in the hybrid."}, "notes": ["An element's sites are numbered in the order in which the structure lists them.", "In our tests on nine oxides of Zn, Cd or main-group metals, DD-RSH-CAM's gap was always wider than the measured one, by 0.7 eV on average. So this gap may be too wide, and levels may lie nearer one edge or both than is given.", "The remaining notes are on the crystal's structure and ground state.", "The gap in r²SCAN is typically 20 to 30% too narrow, by our tests."], "caution": "Some of these results are doubtful; see the notes after them.", "values": {"host_band_gap_eV": 6.29, "stable_charges": [2, 1, 0], "further_charges_may_be_stable": true, "transition_levels": [{"charges": "+2/+1", "above_valence_band_eV": 4.54, "below_conduction_band_eV": 1.76}, {"charges": "+1/0", "above_valence_band_eV": 5.12, "below_conduction_band_eV": 1.17}], "capture_of_a_carrier": {"charge_before": 1, "captures": "hole", "zero_phonon_line_eV": 4.54, "relaxation_energy_eV": 1.24, "mean_phonon_energy_meV": 39, "huang_rhys_factor": 32.1, "classical_barrier_to_nonradiative_capture_eV": 2.19, "emission_peak_if_radiative_eV": 3.3, "emission_width_at_300_K_eV": 0.65}}, "structure": {"cell": {"a": 3.935, "c": 6.126}, "sites": [["La", "2d", "1/3", "2/3", 0.2461], ["O", "1a", 0, 0, 0], ["O", "2d", "1/3", "2/3", 0.6461]], "relaxed_in": "r²SCAN", "starting_structure": "a calculated one from the Materials Project"}, "ground_state": {"method": "r²SCAN", "program": "our DFT code", "energy_above_hull_meV_per_atom": 0, "magnetic_order": "none"}, "notes_on_the_results": {"notes": ["Charges from +2 to 0 were calculated, in a supercell of 60 atoms whose images lie 10.0 Å apart. There, at one mean-value k-point, away from Γ, VASP relaxed eleven defect structures with PBEsol, and then, with r²SCAN, the best at each charge that the defect held. A relaxation stops, often at its first step in the second functional, once it is predicted to gain under 4 meV more in the first or 8 meV in the second, and that gain is counted. One that runs out of steps may have up to 50 meV left. The size correction (after Kumagai and Oba) uses a static permittivity of 26 to 27 by axis. Each of two sites of O had its own search through the charges. The numbers here are for the site O2, on which the defect costs least in r²SCAN, to within 0.1 eV, in mid-gap.", "VASP then relaxed the perfect cell and three of the defect's structures in DD-RSH-CAM, on the same lattice. The perfect cell's atoms moved by up to 0.01 Å, which gained 0.04 eV, and the defect's structures were given the same moves beforehand. The valence-band top is the perfect cell's highest level, moved by r²SCAN's step from its k-point to the true top. The gap of 6.29 eV is DD-RSH-CAM's by our DFT code on r²SCAN's structure, less the 0.03 eV by which relaxing narrowed it at the cell's k-point. DD-RSH-CAM's share of exact exchange falls from 100% at short range to 22% at long range, which is the inverse of the crystal's electronic permittivity, and is half way between at 0.3 Å.", "With r²SCAN, VASP also relaxed the states that are stable or nearly so in a larger supercell, of 120 atoms whose images lie 13.6 Å apart, and corrected them likewise. That changed their energies by −0.04 eV at +2, −0.01 eV at +1 and +0.02 eV at 0. DD-RSH-CAM wasn't run in that cell, and its energies at those charges are given the same changes.", "As the Fermi level rises through the gap, the defect's charge goes from +2 to +1, then 0. (+2/+1) lies 4.54 eV above the valence-band top and 1.76 eV below the conduction-band bottom. (+1/0) lies 5.12 eV above the valence-band top and 1.17 eV below the conduction-band bottom. No negative state was found to be stable in the gap.", "Counting from the valence-band top, the study from r²SCAN's energies, in HSE06's gap of 5.3 eV, has (+2/+1) at 3.73 eV; (+1/0) at 4.47 eV. That puts (+2/+1) 1.56 eV and (+1/0) 0.82 eV below HSE06's conduction-band bottom.", "At a charge of +2, its 4 nearest La (at first 2.36 to 2.44 Å away) move about 0.2 Å outwards. At a charge of +1, with one unpaired electron and 81% of the atoms' spin on four La, its 4 nearest La (at first 2.36 to 2.44 Å away) move about 0.1 Å outwards. At a charge of 0, its 4 nearest La (at first 2.36 to 2.44 Å away) move about 0.05 Å outwards.", "The defect's own relaxation in DD-RSH-CAM gained 0.03 eV at +2, 0.01 eV at +1 and 0.01 eV at 0.", "At a charge of +1 the defect can capture a hole from the valence-band top, which frees 4.54 eV. The atoms then move, by 4.0 amu^½ Å in mass-weighted distance, and give 1.24 eV to phonons, so the emission peaks at 3.30 eV. Of that relaxation, 0.41 eV is the correction for the cell's size, mostly for the ions' polarisation beyond it. The motion and its forces are only those within the cell. By the forces that set off that motion, the phonons' mean energy is 39 meV, and so the Huang–Rhys factor is 32. That makes the band 0.52 eV wide at half its height in the cold, and 0.65 eV at 300 K. The two states' parabolas cross 2.2 eV up, which is the classical barrier to capture without light. Any error in DD-RSH-CAM's gap passes into these energies. Stiff modes rule the phonons' mean energy, so the Huang–Rhys factor is a lower bound. This hybrid's light wasn't checked against measurement.", "Much of the conduction-band bottom lies on La, whose 4f levels r²SCAN misplaces, so the defect's levels are less sure than usual. No run was made at a negative charge, since the search stops where PBEsol shows no level of the defect's own for more electrons, so such a state isn't ruled out.", "The levels on the other site are only for information, and are from r²SCAN's energies in the first supercell, counted from HSE06's valence-band top. On O1 it costs 0.41 eV more in mid-gap, and has (+2/+1) at 3.18 eV; (+1/0) at 4.23 eV. Another site is within 0.1 eV of the cheapest somewhere in the gap, and its deepest level may differ from the reported site's by over 0.25 eV, so the real crystal may have both sites' levels."]}, "run_times": {"this_property": ["Our DFT code, r²SCAN DFPT permittivity and Born charges with their ground state (5 atoms, 144 k-points, further k-points of its own for the field's response): 5 s on 16 vCPUs (Intel Xeon).", "Our DFT code, RPA@r²SCAN dielectric matrix at one q-point with its ground state (5 atoms, 9 k-points, 738 empty bands, 150 eV screening cutoff): 7 s on 4 vCPUs (AMD EPYC).", "Our DFT code, DD-RSH-CAM single point (5 atoms, 75 k-points): 6 s on 16 vCPUs (AMD EPYC).", "Our DFT code, DD-RSH-CAM's screened stand-in single point with band energies (5 atoms, 75 k-points, bands at 7 k-points): 91 s on 16 vCPUs (AMD EPYC).", "Our DFT code, r²SCAN single point (5 atoms, 144 k-points): 5 s on 4 vCPUs (AMD EPYC).", "Our DFT code, HSE06 single point with band energies (5 atoms, 75 k-points, bands at 7 k-points): 27 s on 16 vCPUs (AMD EPYC).", "Our DFT code, r²SCAN single point with band energies (5 atoms, 288 k-points, bands at 4 k-points): 5 s on 4 vCPUs (AMD EPYC).", "Our DFT code, r²SCAN DFPT Γ-point phonons, permittivity and Born charges with their ground state (5 atoms, 144 k-points, further k-points of its own for the field's response): 17 s on 4 vCPUs (AMD EPYC).", "pydefect, finite-size charge corrections, 17 runs: 2 s each on 4 vCPUs, summing to 34 s.", "Its runs, timed or not, include those on the perfect crystal, and the semilocal search for the defect's structures."]}}